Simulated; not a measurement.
{"material": "amorphous Tm₀.₇Sc₀.₃O₀.₉₁N₀.₃₉ on GaN", "family": "amorphous insulators on GaN and silicon carbide", "design": {"channel": "GaN", "host": "Tm", "guest": "Sc", "share": 0.3, "nitrogen": 0.3}, "what": "one periodic stack of amorphous Tm₀.₇Sc₀.₃O₀.₉₁N₀.₃₉ and GaN(0001), with two interfaces", "formula": "Ga120Sc14Tm33H18N141O48", "method": "Quenched from the melt with the learned potential PET-MAD, and partly relaxed in r²SCAN (our DFT code) with the channel's inner planes held. The barriers use this stack's line-up, HSE06 edges for the channel, and dielectric-dependent PBE0 edges for the vibrating glass. The channel is two mirrored halves, whose backs are capped with hydrogen and face each other across a gap.", "check_against_measurements": {"summary": "Barriers for holes were compared with 18 photoemission values from three groups, mostly of simple oxides on GaN. A change of insulator within one group's values was 0.63 eV off, against 1.03 eV for predicting no change, but among the metal oxides alone it was hardly better than predicting no change. Barriers for electrons failed the same check (1.6 eV off, no better than no change), and oxynitrides, the interface's own dipole and the other properties are unchecked.", "properties": {"barrier for holes": {"bar": "missed, with an error in a change of 0.63 eV, where 0.5 was allowed and predicting no change gives 1.03", "least_change_taken_as_resolved": "0.65 eV"}}, "failed": {"barrier for electrons": "an error in a change of 1.63 eV, against a bar of 0.50 and 1.60 for predicting no change"}}, "known_limit": "Against 12 measured cases on GaN and SiC, ten of this method's conduction edges were within about 0.8 eV, as often high as low. MgO's was about 3 eV too low, and that of an oxide of Al and Ti 1.5 eV too high. So a change in the barrier for electrons between insulators was no better than predicting none. Where our DFT code holds a lanthanide's 4f shell in the core, it uses pslibrary's PAW files with an added f projector. That projector was set by agreement with VASP, so a repeat in VASP isn't wholly independent.", "caveats": ["The learned potential treated Tm as Lu. DFT has Tm with its 4f shell in the core, so the edges leave out any 4f levels.", "By our own rule, a cell is partly crystallised if its cations' strongest Bragg peak is over half a perfect crystal's. Glassy ones have 0.15 to 0.4 of it, and some lie between.", "The hybrid's gaps of these glasses can miss those of real films by about 2 eV either way. Silica's is 9.9 eV against a measured 8.9 (Afanas'ev and Stesmans, 2000), and MgO's barriers on GaN are 2.3 eV for holes and 0.1 for electrons, against a measured 1.2 and 2.8 (Supardan and colleagues, 2019)."], "quench_ps": 13.8, "partly_crystallised": false, "strongest_bragg_peak_of_the_cations": 0.464, "barriers_ev": {"electrons": 0.945, "holes": -0.285}, "r2scan_gap_at_one_k_point_ev": 0.954, "largest_force_left_ev_angstrom": 0.165, "structure_from_learned_potential": {"lattice_angstrom": [[9.567, 5.524, 0.0], [-9.567, 5.524, 0.0], [0.0, 0.0, 47.715]], "sites_fractional": [["Ga", 0.9982, 0.5046, 0.5904], ["Ga", 0.1608, 0.8344, 0.5882], ["Ga", 0.0049, 0.0079, 0.5904], ["Ga", 0.1618, 0.3393, 0.585], ["Ga", 0.3316, 0.6707, 0.588], ["Ga", 0.3314, 0.1668, 0.5852], ["Ga", 0.5008, 0.5061, 0.586], ["Ga", 0.6703, 0.8406, 0.588], ["Ga", 0.4992, 0.005, 0.5869], ["Ga", 0.664, 0.3371, 0.588], ["Ga", 0.835, 0.671, 0.5887], ["Ga", 0.8301, 0.1706, 0.5878], ["N", 0.1652, 0.6688, 0.5748], ["N", 0.33, 0.9988, 0.5742], ["N", 0.1676, 0.1735, 0.5738], ["N", 0.3333, 0.5058, 0.5743], ["N", 0.5006, 0.8371, 0.5754], ["N", 0.4995, 0.3382, 0.574], ["N", 0.6684, 0.6724, 0.5751], ["N", 0.835, 0.0047, 0.5747], ["N", 0.6632, 0.171, 0.5741], ["N", 0.8315, 0.5033, 0.5753], ["N", 0.9977, 0.8376, 0.5748], ["N", 0.9956, 0.3384, 0.574], ["Ga", 0.166, 0.6664, 0.5339], ["Ga", 0.3325, 0.999, 0.5332], ["Ga", 0.1658, 0.1667, 0.5332], ["Ga", 0.3333, 0.5008, 0.5331], ["Ga", 0.5004, 0.8337, 0.5338], ["Ga", 0.5006, 0.3338, 0.5331], ["Ga", 0.668, 0.6681, 0.5336], ["Ga", 0.8342, 0.0008, 0.534], ["Ga", 0.6666, 0.1675, 0.5334], ["Ga", 0.8336, 0.5005, 0.5341], ["Ga", 0.9996, 0.8342, 0.5339], ["Ga", 0.9987, 0.3341, 0.5334], ["N", 0.0, 0.5, 0.5202], ["N", 0.1667, 0.8333, 0.5202], ["N", 0.0, 0.0, 0.5202], ["N", 0.1667, 0.3333, 0.5202], ["N", 0.3333, 0.6667, 0.5202], ["N", 0.3333, 0.1667, 0.5202], ["N", 0.5, 0.5, 0.5202], ["N", 0.6667, 0.8333, 0.5202], ["N", 0.5, 0.0, 0.5202], ["N", 0.6667, 0.3333, 0.5202], ["N", 0.8333, 0.6667, 0.5202], ["N", 0.8333, 0.1667, 0.5202], ["Ga", 0.0, 0.5, 0.4792], ["Ga", 0.1667, 0.8333, 0.4792], ["Ga", 0.0, 0.0, 0.4792], ["Ga", 0.1667, 0.3333, 0.4792], ["Ga", 0.3333, 0.6667, 0.4792], ["Ga", 0.3333, 0.1667, 0.4792], ["Ga", 0.5, 0.5, 0.4792], ["Ga", 0.6667, 0.8333, 0.4792], ["Ga", 0.5, 0.0, 0.4792], ["Ga", 0.6667, 0.3333, 0.4792], ["Ga", 0.8333, 0.6667, 0.4792], ["Ga", 0.8333, 0.1667, 0.4792], ["N", 0.1667, 0.6667, 0.4657], ["N", 0.3333, 1.0, 0.4657], ["N", 0.1667, 0.1667, 0.4657], ["N", 0.3333, 0.5, 0.4657], ["N", 0.5, 0.8333, 0.4657], ["N", 0.5, 0.3333, 0.4657], ["N", 0.6667, 0.6667, 0.4657], ["N", 0.8333, 1.0, 0.4657], ["N", 0.6667, 0.1667, 0.4657], ["N", 0.8333, 0.5, 0.4657], ["N", 0.0, 0.8333, 0.4657], ["N", 1.0, 0.3333, 0.4657], ["Ga", 0.1667, 0.6667, 0.4247], ["Ga", 0.3333, 1.0, 0.4247], ["Ga", 0.1667, 0.1667, 0.4247], ["Ga", 0.3333, 0.5, 0.4247], ["Ga", 0.5, 0.8333, 0.4247], ["Ga", 0.5, 0.3333, 0.4247], ["Ga", 0.6667, 0.6667, 0.4247], ["Ga", 0.8333, 1.0, 0.4247], ["Ga", 0.6667, 0.1667, 0.4247], ["Ga", 0.8333, 0.5, 0.4247], ["Ga", 0.0, 0.8333, 0.4247], ["Ga", 1.0, 0.3333, 0.4247], ["N", 0.0, 0.5, 0.4113], ["N", 0.1667, 0.8333, 0.4113], ["N", 0.0, 0.0, 0.4113], ["N", 0.1667, 0.3333, 0.4113], ["N", 0.3333, 0.6667, 0.4113], ["N", 0.3333, 0.1667, 0.4113], ["N", 0.5, 0.5, 0.4113], ["N", 0.6667, 0.8333, 0.4113], ["N", 0.5, 0.0, 0.4113], ["N", 0.6667, 0.3333, 0.4113], ["N", 0.8333, 0.6667, 0.4113], ["N", 0.8333, 0.1667, 0.4113], ["Ga", 0.0, 0.5, 0.3703], ["Ga", 0.1667, 0.8333, 0.3703], ["Ga", 0.0, 0.0, 0.3703], ["Ga", 0.1667, 0.3333, 0.3703], ["Ga", 0.3333, 0.6667, 0.3703], ["Ga", 0.3333, 0.1667, 0.3703], ["Ga", 0.5, 0.5, 0.3703], ["Ga", 0.6667, 0.8333, 0.3703], ["Ga", 0.5, 0.0, 0.3703], ["Ga", 0.6667, 0.3333, 0.3703], ["Ga", 0.8333, 0.6667, 0.3703], ["Ga", 0.8333, 0.1667, 0.3703], ["N", 0.1667, 0.6667, 0.3569], ["N", 0.3333, 1.0, 0.3569], ["N", 0.1667, 0.1667, 0.3569], ["N", 0.3333, 0.5, 0.3569], ["N", 0.5, 0.8333, 0.3569], ["N", 0.5, 0.3333, 0.3569], ["N", 0.6667, 0.6667, 0.3569], ["N", 0.8333, 1.0, 0.3569], ["N", 0.6667, 0.1667, 0.3569], ["N", 0.8333, 0.5, 0.3569], ["N", 0.0, 0.8333, 0.3569], ["N", 1.0, 0.3333, 0.3569], ["H", 0.3333, 1.0, 0.3355], ["H", 0.1667, 0.1667, 0.3355], ["H", 0.3333, 0.5, 0.3355], ["H", 0.5, 0.8333, 0.3355], ["H", 0.6667, 0.6667, 0.3355], ["H", 0.6667, 0.1667, 0.3355], ["H", 0.8333, 0.5, 0.3355], ["H", 0.0, 0.8333, 0.3355], ["H", 1.0, 0.3333, 0.3355], ["Ga", 0.9972, 0.5077, 0.0005], ["Ga", 0.1719, 0.8361, 0.9984], ["Ga", 0.9854, 0.9855, 0.0004], ["Ga", 0.1565, 0.3206, 0.9962], ["Ga", 0.3309, 0.6603, 0.0011], ["Ga", 0.3331, 0.1647, 0.9987], ["Ga", 0.4983, 0.5001, 0.0012], ["Ga", 0.683, 0.8323, 0.0001], ["Ga", 0.5085, 0.0027, 0.0013], ["Ga", 0.6688, 0.3378, 0.9977], ["Ga", 0.8308, 0.6822, 0.0016], ["Ga", 0.8344, 0.1737, 0.0079], ["N", 0.1683, 0.6701, 0.0136], ["N", 0.339, 0.0006, 0.0126], ["N", 0.1591, 0.1565, 0.0117], ["N", 0.3247, 0.4895, 0.0128], ["N", 0.5072, 0.8301, 0.0117], ["N", 0.5005, 0.3321, 0.0125], ["N", 0.6598, 0.6623, 0.0163], ["N", 0.8334, 0.0072, 0.0151], ["N", 0.6682, 0.1738, 0.0146], ["N", 0.8293, 0.5082, 0.0124], ["N", 0.0078, 0.8341, 0.0148], ["N", 0.0017, 0.3403, 0.0135], ["Ga", 0.1669, 0.6681, 0.0544], ["Ga", 0.333, 0.9999, 0.0539], ["Ga", 0.166, 0.1657, 0.0534], ["Ga", 0.3321, 0.4981, 0.0539], ["Ga", 0.5011, 0.8322, 0.0539], ["Ga", 0.5004, 0.3331, 0.0538], ["Ga", 0.6657, 0.6655, 0.0559], ["Ga", 0.8334, 0.9994, 0.056], ["Ga", 0.6653, 0.168, 0.0556], ["Ga", 0.8322, 0.5008, 0.0539], ["Ga", 0.0018, 0.8333, 0.0551], ["Ga", 0.0033, 0.3364, 0.055], ["N", 0.0, 0.5, 0.0678], ["N", 0.1667, 0.8333, 0.0678], ["N", 0.0, 0.0, 0.0678], ["N", 0.1667, 0.3333, 0.0678], ["N", 0.3333, 0.6667, 0.0678], ["N", 0.3333, 0.1667, 0.0678], ["N", 0.5, 0.5, 0.0678], ["N", 0.6667, 0.8333, 0.0678], ["N", 0.5, 0.0, 0.0678], ["N", 0.6667, 0.3333, 0.0678], ["N", 0.8333, 0.6667, 0.0678], ["N", 0.8333, 0.1667, 0.0678], ["Ga", 0.0, 0.5, 0.1089], ["Ga", 0.1667, 0.8333, 0.1089], ["Ga", 0.0, 0.0, 0.1089], ["Ga", 0.1667, 0.3333, 0.1089], ["Ga", 0.3333, 0.6667, 0.1089], ["Ga", 0.3333, 0.1667, 0.1089], ["Ga", 0.5, 0.5, 0.1089], ["Ga", 0.6667, 0.8333, 0.1089], ["Ga", 0.5, 0.0, 0.1089], ["Ga", 0.6667, 0.3333, 0.1089], ["Ga", 0.8333, 0.6667, 0.1089], ["Ga", 0.8333, 0.1667, 0.1089], ["N", 0.1667, 0.6667, 0.1223], ["N", 0.3333, 1.0, 0.1223], ["N", 0.1667, 0.1667, 0.1223], ["N", 0.3333, 0.5, 0.1223], ["N", 0.5, 0.8333, 0.1223], ["N", 0.5, 0.3333, 0.1223], ["N", 0.6667, 0.6667, 0.1223], ["N", 0.8333, 1.0, 0.1223], ["N", 0.6667, 0.1667, 0.1223], ["N", 0.8333, 0.5, 0.1223], ["N", 0.0, 0.8333, 0.1223], ["N", 1.0, 0.3333, 0.1223], ["Ga", 0.1667, 0.6667, 0.1633], ["Ga", 0.3333, 1.0, 0.1633], ["Ga", 0.1667, 0.1667, 0.1633], ["Ga", 0.3333, 0.5, 0.1633], ["Ga", 0.5, 0.8333, 0.1633], ["Ga", 0.5, 0.3333, 0.1633], ["Ga", 0.6667, 0.6667, 0.1633], ["Ga", 0.8333, 1.0, 0.1633], ["Ga", 0.6667, 0.1667, 0.1633], ["Ga", 0.8333, 0.5, 0.1633], ["Ga", 0.0, 0.8333, 0.1633], ["Ga", 1.0, 0.3333, 0.1633], ["N", 0.0, 0.5, 0.1767], ["N", 0.1667, 0.8333, 0.1767], ["N", 0.0, 0.0, 0.1767], ["N", 0.1667, 0.3333, 0.1767], ["N", 0.3333, 0.6667, 0.1767], ["N", 0.3333, 0.1667, 0.1767], ["N", 0.5, 0.5, 0.1767], ["N", 0.6667, 0.8333, 0.1767], ["N", 0.5, 0.0, 0.1767], ["N", 0.6667, 0.3333, 0.1767], ["N", 0.8333, 0.6667, 0.1767], ["N", 0.8333, 0.1667, 0.1767], ["Ga", 0.0, 0.5, 0.2177], ["Ga", 0.1667, 0.8333, 0.2177], ["Ga", 0.0, 0.0, 0.2177], ["Ga", 0.1667, 0.3333, 0.2177], ["Ga", 0.3333, 0.6667, 0.2177], ["Ga", 0.3333, 0.1667, 0.2177], ["Ga", 0.5, 0.5, 0.2177], ["Ga", 0.6667, 0.8333, 0.2177], ["Ga", 0.5, 0.0, 0.2177], ["Ga", 0.6667, 0.3333, 0.2177], ["Ga", 0.8333, 0.6667, 0.2177], ["Ga", 0.8333, 0.1667, 0.2177], ["N", 0.1667, 0.6667, 0.2311], ["N", 0.3333, 1.0, 0.2311], ["N", 0.1667, 0.1667, 0.2311], ["N", 0.3333, 0.5, 0.2311], ["N", 0.5, 0.8333, 0.2311], ["N", 0.5, 0.3333, 0.2311], ["N", 0.6667, 0.6667, 0.2311], ["N", 0.8333, 1.0, 0.2311], ["N", 0.6667, 0.1667, 0.2311], ["N", 0.8333, 0.5, 0.2311], ["N", 0.0, 0.8333, 0.2311], ["N", 1.0, 0.3333, 0.2311], ["H", 0.3333, 1.0, 0.2525], ["H", 0.1667, 0.1667, 0.2525], ["H", 0.3333, 0.5, 0.2525], ["H", 0.5, 0.8333, 0.2525], ["H", 0.6667, 0.6667, 0.2525], ["H", 0.6667, 0.1667, 0.2525], ["H", 0.8333, 0.5, 0.2525], ["H", 0.0, 0.8333, 0.2525], ["H", 1.0, 0.3333, 0.2525], ["O", 0.4963, 0.0099, 0.627], ["N", 0.0008, 0.8351, 0.6847], ["O", 0.2302, 0.7304, 0.7391], ["O", 0.0455, 0.1587, 0.7908], ["O", 0.5542, 0.5214, 0.9062], ["N", 0.9569, 0.3954, 0.8404], ["Tm", 0.8256, 0.3495, 0.6517], ["Tm", 0.9907, 0.1502, 0.9216], ["N", 0.1742, 0.6833, 0.6787], ["Tm", 0.8661, 0.8586, 0.6516], ["O", 0.6412, 0.1693, 0.6753], ["N", 0.8287, 0.83, 0.9731], ["Sc", 0.9791, 0.8347, 0.944], ["O", 0.4949, 0.5111, 0.6263], ["N", 0.1284, 0.2979, 0.9572], ["N", 0.672, 0.6861, 0.6822], ["O", 0.1677, 0.4762, 0.7917], ["Sc", 0.8469, 0.4768, 0.9317], ["O", 0.7087, 0.1003, 0.8487], ["Tm", 0.4424, 0.5993, 0.8807], ["Tm", 0.6271, 0.9534, 0.8856], ["O", 0.3228, 0.4979, 0.6754], ["O", 0.5592, 0.793, 0.8554], ["Sc", 0.6536, 0.6686, 0.9346], ["Tm", 0.3481, 0.4753, 0.8161], ["Tm", 0.567, 0.1349, 0.8142], ["O", 0.7032, 0.3301, 0.9022], ["Tm", 0.6912, 0.8547, 0.7089], ["O", 0.6673, 0.8395, 0.6283], ["N", 0.3928, 0.4051, 0.8545], ["Sc", 0.1216, 0.5718, 0.8213], ["O", 0.8744, 0.5494, 0.7437], ["N", 0.6927, 0.1527, 0.7306], ["Tm", 0.7198, 0.3684, 0.7223], ["O", 0.0295, 0.2079, 0.8757], ["Tm", 0.9046, 0.1867, 0.8196], ["O", 0.7621, 0.2086, 0.7929], ["N", 0.8099, 0.4999, 0.6834], ["O", 0.0397, 0.3871, 0.7376], ["Tm", 0.3178, 0.8429, 0.6489], ["Tm", 0.0587, 0.5659, 0.7593], ["Sc", 0.5138, 0.034, 0.707], ["N", 0.0234, 0.0291, 0.629], ["Tm", 0.1874, 0.8585, 0.709], ["O", 0.9891, 0.5137, 0.9625], ["Tm", 0.4458, 0.8351, 0.94], ["O", 0.3652, 0.0087, 0.7368], ["Sc", 0.6377, 0.1644, 0.9318], ["O", 0.3518, 0.007, 0.6791], ["O", 0.6984, 0.3269, 0.9595], ["O", 0.5531, 0.0167, 0.9639], ["O", 0.3771, 0.0822, 0.7926], ["O", 0.4663, 0.328, 0.6714], ["Sc", 0.003, 0.677, 0.6543], ["Tm", 0.1464, 0.488, 0.9408], ["O", 0.3358, 0.6753, 0.6281], ["O", 0.3976, 0.5534, 0.7349], ["Tm", 0.5037, 0.6757, 0.6534], ["Tm", 0.0399, 0.031, 0.7082], ["O", 0.4691, 0.9926, 0.9098], ["Sc", 0.5917, 0.8313, 0.8146], ["O", 0.5328, 0.6415, 0.8008], ["Tm", 0.3704, 0.1974, 0.7565], ["O", 0.6239, 0.2969, 0.8448], ["N", 0.5147, 0.9311, 0.7899], ["O", 0.8321, 0.6717, 0.6288], ["O", 0.7814, 0.9605, 0.7989], ["Sc", 0.7777, 0.2961, 0.8644], ["O", 0.1456, 0.7212, 0.7941], ["Tm", 0.3137, 0.651, 0.7081], ["N", 0.3662, 0.2258, 0.9022], ["Tm", 0.3211, 0.328, 0.6416], ["O", 0.3602, 0.3645, 0.781], ["N", 0.5016, 0.8423, 0.689], ["O", 0.3465, 0.1735, 0.6239], ["Tm", 0.1619, 0.3208, 0.761], ["N", 0.9986, 0.5167, 0.6298], ["O", 0.2628, 0.5794, 0.8483], ["Sc", 0.1534, 0.5129, 0.6518], ["O", 0.0447, 0.8964, 0.7405], ["O", 0.1628, 0.3598, 0.6251], ["O", 0.6502, 0.3386, 0.6279], ["O", 0.3102, 0.6572, 0.9626], ["N", 0.5687, 0.7786, 0.916], ["Tm", 0.364, 0.3631, 0.9366], ["N", 0.218, 0.2166, 0.7263], ["Tm", 0.2802, 0.0416, 0.9271], ["Tm", 0.9879, 0.1826, 0.646], ["Tm", 0.6649, 0.5127, 0.6548], ["O", 0.1662, 0.8613, 0.9595], ["O", 0.3506, 0.1844, 0.9605], ["Tm", 0.8965, 0.2157, 0.7116], ["O", 0.8829, 0.0465, 0.7393], ["Tm", 0.5523, 0.5601, 0.7612], ["N", 0.2548, 0.4358, 0.9057], ["O", 0.5195, 0.5307, 0.9629], ["O", 0.7751, 0.1133, 0.916], ["O", 0.9959, 0.4637, 0.9083], ["N", 0.8542, 0.0269, 0.6813], ["Tm", 0.8416, 0.6787, 0.713], ["N", 0.0668, 0.0064, 0.9208], ["O", 0.8332, 0.6489, 0.9287], ["N", 0.5457, 0.3825, 0.7368], ["O", 0.1502, 0.8231, 0.6269], ["N", 0.8169, 0.1746, 0.6269], ["Sc", 0.2365, 0.2537, 0.8774], ["Tm", 0.5439, 0.3658, 0.8785], ["Tm", 0.3971, 0.3949, 0.7073], ["O", 0.9969, 0.3421, 0.6751], ["Sc", 0.7023, 0.0532, 0.7669], ["O", 0.7348, 0.7535, 0.7449], ["Tm", 0.6657, 0.011, 0.6509], ["Sc", 0.3243, 0.8919, 0.7751], ["Tm", 0.9294, 0.9482, 0.7711], ["Tm", 0.0974, 0.4271, 0.8757], ["Sc", 0.4823, 0.1692, 0.6506]]}, "structure_after_r2scan": {"lattice_angstrom": [[9.567, 5.524, 0.0], [-9.567, 5.524, 0.0], [0.0, 0.0, 47.715]], "sites_fractional": [["Ga", 0.9999, 0.5022, 0.5899], ["Ga", 0.1629, 0.8316, 0.5887], ["Ga", 0.0052, 0.0036, 0.5903], ["Ga", 0.1635, 0.336, 0.5848], ["Ga", 0.3329, 0.668, 0.5876], ["Ga", 0.3334, 0.1633, 0.5855], ["Ga", 0.5021, 0.503, 0.5859], ["Ga", 0.6718, 0.8375, 0.5886], ["Ga", 0.5016, 0.0027, 0.5876], ["Ga", 0.6656, 0.3338, 0.588], ["Ga", 0.8373, 0.6692, 0.5889], ["Ga", 0.8321, 0.1671, 0.5883], ["N", 0.1672, 0.6671, 0.5745], ["N", 0.3323, 0.9959, 0.5743], ["N", 0.1697, 0.1705, 0.5739], ["N", 0.335, 0.5033, 0.5739], ["N", 0.5026, 0.8349, 0.5754], ["N", 0.5009, 0.3353, 0.5739], ["N", 0.6699, 0.6698, 0.5751], ["N", 0.8356, 0.0012, 0.5746], ["N", 0.6652, 0.1683, 0.5742], ["N", 0.8324, 0.501, 0.5751], ["N", 0.0002, 0.8345, 0.5747], ["N", 0.9973, 0.3356, 0.5738], ["Ga", 0.1661, 0.6665, 0.534], ["Ga", 0.3328, 0.9984, 0.5335], ["Ga", 0.1661, 0.1663, 0.5334], ["Ga", 0.3335, 0.5007, 0.5331], ["Ga", 0.5007, 0.8337, 0.534], ["Ga", 0.5007, 0.3336, 0.5333], ["Ga", 0.6683, 0.668, 0.5339], ["Ga", 0.8341, 0.0003, 0.5342], ["Ga", 0.6668, 0.167, 0.5336], ["Ga", 0.8337, 0.5004, 0.5342], ["Ga", 0.0, 0.8338, 0.5341], ["Ga", 0.9986, 0.3339, 0.5335], ["N", 0.0, 0.5, 0.5202], ["N", 0.1667, 0.8333, 0.5202], ["N", 0.0, 0.0, 0.5202], ["N", 0.1667, 0.3333, 0.5202], ["N", 0.3333, 0.6667, 0.5202], ["N", 0.3333, 0.1667, 0.5202], ["N", 0.5, 0.5, 0.5202], ["N", 0.6667, 0.8333, 0.5202], ["N", 0.5, 0.0, 0.5202], ["N", 0.6667, 0.3333, 0.5202], ["N", 0.8333, 0.6667, 0.5202], ["N", 0.8333, 0.1667, 0.5202], ["Ga", 0.0, 0.5, 0.4792], ["Ga", 0.1667, 0.8333, 0.4792], ["Ga", 0.0, 0.0, 0.4792], ["Ga", 0.1667, 0.3333, 0.4792], ["Ga", 0.3333, 0.6667, 0.4792], ["Ga", 0.3333, 0.1667, 0.4792], ["Ga", 0.5, 0.5, 0.4792], ["Ga", 0.6667, 0.8333, 0.4792], ["Ga", 0.5, 0.0, 0.4792], ["Ga", 0.6667, 0.3333, 0.4792], ["Ga", 0.8333, 0.6667, 0.4792], ["Ga", 0.8333, 0.1667, 0.4792], ["N", 0.1667, 0.6667, 0.4657], ["N", 0.3333, 1.0, 0.4657], ["N", 0.1667, 0.1667, 0.4657], ["N", 0.3333, 0.5, 0.4657], ["N", 0.5, 0.8333, 0.4657], ["N", 0.5, 0.3333, 0.4657], ["N", 0.6667, 0.6667, 0.4657], ["N", 0.8333, 1.0, 0.4657], ["N", 0.6667, 0.1667, 0.4657], ["N", 0.8333, 0.5, 0.4657], ["N", 0.0, 0.8333, 0.4657], ["N", 1.0, 0.3333, 0.4657], ["Ga", 0.1667, 0.6667, 0.4247], ["Ga", 0.3333, 1.0, 0.4247], ["Ga", 0.1667, 0.1667, 0.4247], ["Ga", 0.3333, 0.5, 0.4247], ["Ga", 0.5, 0.8333, 0.4247], ["Ga", 0.5, 0.3333, 0.4247], ["Ga", 0.6667, 0.6667, 0.4247], ["Ga", 0.8333, 1.0, 0.4247], ["Ga", 0.6667, 0.1667, 0.4247], ["Ga", 0.8333, 0.5, 0.4247], ["Ga", 0.0, 0.8333, 0.4247], ["Ga", 1.0, 0.3333, 0.4247], ["N", 0.0, 0.5, 0.4113], ["N", 0.1667, 0.8333, 0.4113], ["N", 0.0, 0.0, 0.4113], ["N", 0.1667, 0.3333, 0.4113], ["N", 0.3333, 0.6667, 0.4113], ["N", 0.3333, 0.1667, 0.4113], ["N", 0.5, 0.5, 0.4113], ["N", 0.6667, 0.8333, 0.4113], ["N", 0.5, 0.0, 0.4113], ["N", 0.6667, 0.3333, 0.4113], ["N", 0.8333, 0.6667, 0.4113], ["N", 0.8333, 0.1667, 0.4113], ["Ga", 0.0, 0.5, 0.3703], ["Ga", 0.1667, 0.8333, 0.3703], ["Ga", 0.0, 0.0, 0.3703], ["Ga", 0.1667, 0.3333, 0.3703], ["Ga", 0.3333, 0.6667, 0.3703], ["Ga", 0.3333, 0.1667, 0.3703], ["Ga", 0.5, 0.5, 0.3703], ["Ga", 0.6667, 0.8333, 0.3703], ["Ga", 0.5, 0.0, 0.3703], ["Ga", 0.6667, 0.3333, 0.3703], ["Ga", 0.8333, 0.6667, 0.3703], ["Ga", 0.8333, 0.1667, 0.3703], ["N", 0.1667, 0.6667, 0.3569], ["N", 0.3333, 1.0, 0.3569], ["N", 0.1667, 0.1667, 0.3569], ["N", 0.3333, 0.5, 0.3569], ["N", 0.5, 0.8333, 0.3569], ["N", 0.5, 0.3333, 0.3569], ["N", 0.6667, 0.6667, 0.3569], ["N", 0.8333, 1.0, 0.3569], ["N", 0.6667, 0.1667, 0.3569], ["N", 0.8333, 0.5, 0.3569], ["N", 0.0, 0.8333, 0.3569], ["N", 1.0, 0.3333, 0.3569], ["H", 0.3333, 1.0, 0.3355], ["H", 0.1667, 0.1667, 0.3355], ["H", 0.3333, 0.5, 0.3355], ["H", 0.5, 0.8333, 0.3355], ["H", 0.6667, 0.6667, 0.3355], ["H", 0.6667, 0.1667, 0.3355], ["H", 0.8333, 0.5, 0.3355], ["H", 0.0, 0.8333, 0.3355], ["H", 1.0, 0.3333, 0.3355], ["Ga", 0.9964, 0.5063, 0.0002], ["Ga", 0.1708, 0.8339, 0.9984], ["Ga", 0.9864, 0.9862, 0.9998], ["Ga", 0.155, 0.3174, 0.9967], ["Ga", 0.3286, 0.6564, 0.0013], ["Ga", 0.333, 0.1623, 0.9985], ["Ga", 0.4984, 0.4982, 0.0011], ["Ga", 0.6831, 0.8306, 0.9995], ["Ga", 0.5093, 0.0017, 0.0012], ["Ga", 0.6687, 0.3355, 0.9975], ["Ga", 0.8298, 0.6807, 0.0011], ["Ga", 0.8348, 0.1725, 0.0069], ["N", 0.1674, 0.6684, 0.0137], ["N", 0.3389, 0.9983, 0.0126], ["N", 0.1606, 0.1548, 0.0121], ["N", 0.325, 0.4874, 0.0131], ["N", 0.5058, 0.8276, 0.0115], ["N", 0.5003, 0.33, 0.0125], ["N", 0.6598, 0.6614, 0.0162], ["N", 0.8332, 0.0054, 0.0147], ["N", 0.6686, 0.1723, 0.0146], ["N", 0.8288, 0.507, 0.0123], ["N", 0.0066, 0.8333, 0.0145], ["N", 0.0008, 0.3395, 0.0138], ["Ga", 0.1666, 0.6678, 0.0543], ["Ga", 0.3331, 0.9997, 0.0538], ["Ga", 0.1661, 0.1653, 0.0534], ["Ga", 0.332, 0.4976, 0.0539], ["Ga", 0.5011, 0.8319, 0.0536], ["Ga", 0.5003, 0.3327, 0.0536], ["Ga", 0.6656, 0.6655, 0.0557], ["Ga", 0.8335, 0.9995, 0.0557], ["Ga", 0.6656, 0.168, 0.0554], ["Ga", 0.832, 0.5009, 0.0536], ["Ga", 0.0016, 0.8333, 0.0548], ["Ga", 0.0027, 0.3362, 0.0548], ["N", 0.0, 0.5, 0.0678], ["N", 0.1667, 0.8333, 0.0678], ["N", 0.0, 0.0, 0.0678], ["N", 0.1667, 0.3333, 0.0678], ["N", 0.3333, 0.6667, 0.0678], ["N", 0.3333, 0.1667, 0.0678], ["N", 0.5, 0.5, 0.0678], ["N", 0.6667, 0.8333, 0.0678], ["N", 0.5, 0.0, 0.0678], ["N", 0.6667, 0.3333, 0.0678], ["N", 0.8333, 0.6667, 0.0678], ["N", 0.8333, 0.1667, 0.0678], ["Ga", 0.0, 0.5, 0.1089], ["Ga", 0.1667, 0.8333, 0.1089], ["Ga", 0.0, 0.0, 0.1089], ["Ga", 0.1667, 0.3333, 0.1089], ["Ga", 0.3333, 0.6667, 0.1089], ["Ga", 0.3333, 0.1667, 0.1089], ["Ga", 0.5, 0.5, 0.1089], ["Ga", 0.6667, 0.8333, 0.1089], ["Ga", 0.5, 0.0, 0.1089], ["Ga", 0.6667, 0.3333, 0.1089], ["Ga", 0.8333, 0.6667, 0.1089], ["Ga", 0.8333, 0.1667, 0.1089], ["N", 0.1667, 0.6667, 0.1223], ["N", 0.3333, 1.0, 0.1223], ["N", 0.1667, 0.1667, 0.1223], ["N", 0.3333, 0.5, 0.1223], ["N", 0.5, 0.8333, 0.1223], ["N", 0.5, 0.3333, 0.1223], ["N", 0.6667, 0.6667, 0.1223], ["N", 0.8333, 1.0, 0.1223], ["N", 0.6667, 0.1667, 0.1223], ["N", 0.8333, 0.5, 0.1223], ["N", 0.0, 0.8333, 0.1223], ["N", 1.0, 0.3333, 0.1223], ["Ga", 0.1667, 0.6667, 0.1633], ["Ga", 0.3333, 1.0, 0.1633], ["Ga", 0.1667, 0.1667, 0.1633], ["Ga", 0.3333, 0.5, 0.1633], ["Ga", 0.5, 0.8333, 0.1633], ["Ga", 0.5, 0.3333, 0.1633], ["Ga", 0.6667, 0.6667, 0.1633], ["Ga", 0.8333, 1.0, 0.1633], ["Ga", 0.6667, 0.1667, 0.1633], ["Ga", 0.8333, 0.5, 0.1633], ["Ga", 0.0, 0.8333, 0.1633], ["Ga", 1.0, 0.3333, 0.1633], ["N", 0.0, 0.5, 0.1767], ["N", 0.1667, 0.8333, 0.1767], ["N", 0.0, 0.0, 0.1767], ["N", 0.1667, 0.3333, 0.1767], ["N", 0.3333, 0.6667, 0.1767], ["N", 0.3333, 0.1667, 0.1767], ["N", 0.5, 0.5, 0.1767], ["N", 0.6667, 0.8333, 0.1767], ["N", 0.5, 0.0, 0.1767], ["N", 0.6667, 0.3333, 0.1767], ["N", 0.8333, 0.6667, 0.1767], ["N", 0.8333, 0.1667, 0.1767], ["Ga", 0.0, 0.5, 0.2177], ["Ga", 0.1667, 0.8333, 0.2177], ["Ga", 0.0, 0.0, 0.2177], ["Ga", 0.1667, 0.3333, 0.2177], ["Ga", 0.3333, 0.6667, 0.2177], ["Ga", 0.3333, 0.1667, 0.2177], ["Ga", 0.5, 0.5, 0.2177], ["Ga", 0.6667, 0.8333, 0.2177], ["Ga", 0.5, 0.0, 0.2177], ["Ga", 0.6667, 0.3333, 0.2177], ["Ga", 0.8333, 0.6667, 0.2177], ["Ga", 0.8333, 0.1667, 0.2177], ["N", 0.1667, 0.6667, 0.2311], ["N", 0.3333, 1.0, 0.2311], ["N", 0.1667, 0.1667, 0.2311], ["N", 0.3333, 0.5, 0.2311], ["N", 0.5, 0.8333, 0.2311], ["N", 0.5, 0.3333, 0.2311], ["N", 0.6667, 0.6667, 0.2311], ["N", 0.8333, 1.0, 0.2311], ["N", 0.6667, 0.1667, 0.2311], ["N", 0.8333, 0.5, 0.2311], ["N", 0.0, 0.8333, 0.2311], ["N", 1.0, 0.3333, 0.2311], ["H", 0.3333, 1.0, 0.2525], ["H", 0.1667, 0.1667, 0.2525], ["H", 0.3333, 0.5, 0.2525], ["H", 0.5, 0.8333, 0.2525], ["H", 0.6667, 0.6667, 0.2525], ["H", 0.6667, 0.1667, 0.2525], ["H", 0.8333, 0.5, 0.2525], ["H", 0.0, 0.8333, 0.2525], ["H", 1.0, 0.3333, 0.2525], ["O", 0.5031, 0.0058, 0.6273], ["N", 0.0065, 0.8243, 0.6862], ["O", 0.2325, 0.7173, 0.7401], ["O", 0.0625, 0.1397, 0.797], ["O", 0.5491, 0.5085, 0.9065], ["N", 0.9526, 0.3873, 0.8411], ["Tm", 0.8302, 0.3432, 0.652], ["Tm", 0.9949, 0.1468, 0.9206], ["N", 0.1762, 0.671, 0.6788], ["Tm", 0.8688, 0.8526, 0.6536], ["O", 0.6483, 0.1687, 0.6769], ["N", 0.8246, 0.8242, 0.9722], ["Sc", 0.9768, 0.8278, 0.9439], ["O", 0.4957, 0.5023, 0.6258], ["N", 0.1148, 0.2819, 0.9585], ["N", 0.6673, 0.6688, 0.6826], ["O", 0.1519, 0.451, 0.7928], ["Sc", 0.8446, 0.4705, 0.9315], ["O", 0.7081, 0.0889, 0.8494], ["Tm", 0.4357, 0.5856, 0.8809], ["Tm", 0.624, 0.942, 0.8859], ["O", 0.3192, 0.48, 0.675], ["O", 0.5567, 0.7786, 0.8562], ["Sc", 0.6521, 0.6593, 0.9344], ["Tm", 0.3402, 0.4577, 0.8157], ["Tm", 0.5825, 0.1286, 0.8141], ["O", 0.6998, 0.3218, 0.9028], ["Tm", 0.6447, 0.798, 0.7125], ["O", 0.6682, 0.8308, 0.6287], ["N", 0.3868, 0.3898, 0.8546], ["Sc", 0.1187, 0.5595, 0.8224], ["O", 0.88, 0.5296, 0.7429], ["N", 0.7049, 0.1393, 0.7316], ["Tm", 0.722, 0.3527, 0.7207], ["O", 0.0218, 0.1908, 0.8706], ["Tm", 0.9163, 0.1689, 0.8242], ["O", 0.7806, 0.1983, 0.7942], ["N", 0.815, 0.4956, 0.6828], ["O", 0.0908, 0.4104, 0.734], ["Tm", 0.3258, 0.8373, 0.6503], ["Tm", 0.0624, 0.5538, 0.7613], ["Sc", 0.5215, 0.0219, 0.7073], ["N", 0.0207, 0.0181, 0.6286], ["Tm", 0.1965, 0.8496, 0.7103], ["O", 0.989, 0.5124, 0.9622], ["Tm", 0.446, 0.8276, 0.9417], ["O", 0.3764, 0.9996, 0.7374], ["Sc", 0.6377, 0.1582, 0.9316], ["O", 0.3601, 0.0013, 0.6801], ["O", 0.698, 0.321, 0.9597], ["O", 0.5614, 0.0142, 0.9642], ["O", 0.3893, 0.0735, 0.7929], ["O", 0.4732, 0.3218, 0.6713], ["Sc", 0.0084, 0.6729, 0.6547], ["Tm", 0.1409, 0.4749, 0.9412], ["O", 0.3363, 0.6678, 0.6273], ["O", 0.4574, 0.5958, 0.7301], ["Tm", 0.4998, 0.6672, 0.6536], ["Tm", 0.0439, 0.0208, 0.7112], ["O", 0.4688, 0.9821, 0.9104], ["Sc", 0.5965, 0.8182, 0.8154], ["O", 0.5305, 0.6261, 0.802], ["Tm", 0.3769, 0.1876, 0.7563], ["O", 0.63, 0.2894, 0.8445], ["N", 0.5278, 0.921, 0.7893], ["O", 0.8367, 0.6694, 0.6286], ["O", 0.7909, 0.9461, 0.8015], ["Sc", 0.7785, 0.2862, 0.8658], ["O", 0.1536, 0.7123, 0.7953], ["Tm", 0.2679, 0.5923, 0.7104], ["N", 0.3659, 0.2113, 0.9013], ["Tm", 0.3235, 0.3199, 0.6419], ["O", 0.3573, 0.3609, 0.7782], ["N", 0.5049, 0.8389, 0.6852], ["O", 0.3529, 0.1667, 0.6239], ["Tm", 0.1457, 0.2864, 0.762], ["N", 0.0011, 0.5113, 0.6291], ["O", 0.2607, 0.5662, 0.8491], ["Sc", 0.1561, 0.5062, 0.65], ["O", 0.0613, 0.8923, 0.7433], ["O", 0.1662, 0.3533, 0.6243], ["O", 0.654, 0.3303, 0.6274], ["O", 0.3064, 0.6446, 0.9629], ["N", 0.5605, 0.7642, 0.9164], ["Tm", 0.3678, 0.3516, 0.936], ["N", 0.2317, 0.2145, 0.7253], ["Tm", 0.2797, 0.0292, 0.9265], ["Tm", 0.996, 0.177, 0.647], ["Tm", 0.6691, 0.5063, 0.6539], ["O", 0.1631, 0.8525, 0.9596], ["O", 0.3496, 0.1728, 0.9603], ["Tm", 0.9077, 0.2064, 0.7117], ["O", 0.9346, 0.0799, 0.7456], ["Tm", 0.5648, 0.5543, 0.7627], ["N", 0.2387, 0.4011, 0.9059], ["O", 0.5204, 0.5221, 0.963], ["O", 0.776, 0.108, 0.9149], ["O", 0.9901, 0.451, 0.9083], ["N", 0.8637, 0.0223, 0.6839], ["Tm", 0.8473, 0.6672, 0.7139], ["N", 0.0646, 0.9968, 0.9198], ["O", 0.8341, 0.6443, 0.9276], ["N", 0.5556, 0.3762, 0.7379], ["O", 0.1565, 0.8169, 0.6271], ["N", 0.8233, 0.1669, 0.6272], ["Sc", 0.2316, 0.2356, 0.8764], ["Tm", 0.5433, 0.356, 0.8777], ["Tm", 0.4164, 0.3982, 0.7068], ["O", 0.0032, 0.3398, 0.6754], ["Sc", 0.7219, 0.0465, 0.768], ["O", 0.7532, 0.7537, 0.7476], ["Tm", 0.6713, 0.0024, 0.6528], ["Sc", 0.335, 0.8832, 0.7754], ["Tm", 0.9446, 0.9372, 0.7749], ["Tm", 0.0933, 0.4126, 0.8757], ["Sc", 0.4872, 0.1622, 0.6512]]}, "definitions": "The barrier for holes is the channel's valence edge less the insulator's, and that for electrons is the insulator's conduction edge less the channel's. By our own rule, the glass's valence edge passes over one filled level for every 20 anions, which in oxides usually puts it 0.2 to 0.7 eV under the highest, and with nitrogen can put it further. Its conduction edge passes over up to as many empty levels that are spread over fewer than ten atoms.", "run_times": ["r²SCAN and HSE06 on the channel's crystal in our DFT code (4 atoms): 11 s on 16 vCPUs (Intel Xeon).", "melt, quench and vibrations of the glass with PET-MAD, 6 runs (106 atoms): 670 to 1,798 s each on 4 vCPUs (AMD EPYC, Intel Xeon).", "r²SCAN relaxation of the glass in our DFT code, 6 runs (106 atoms): 240 to 639 s each on 16 vCPUs (Intel Xeon).", "levels of the glass in our DFT code, once with HSE06 and twice with dielectric-dependent PBE0, 6 runs (106 atoms): 385 to 1,136 s each on 16 vCPUs (Intel Xeon).", "melt and quench of the insulator on the channel with PET-MAD, 10 runs (284 atoms): 977 to 1,979 s each on 16 vCPUs (AMD EPYC, Intel Xeon).", "r²SCAN relaxation of the stack in our DFT code, 10 runs (374 atoms): 636 to 2,312 s each on 16 vCPUs (Intel Xeon)."]}